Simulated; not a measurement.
{"formula": "Na2TiTe3O12", "space_group": "C2/m", "property": "spin–orbit splittings at the band edges", "method": {"name": "r²SCAN with spin–orbit coupling", "program": "dft", "known_error": "In our tests on 11 semiconductors with no atom heavier than tellurium, r²SCAN's split-off energies were typically 5% under the measured ones (in Carrier and Wei, arXiv:cond-mat/0403409), while its gaps are usually too narrow, and its spin splittings have had only one test against measurement (Sakano et al., arXiv:1205.3005)."}, "notes": ["The bands, and so the gap, were made self-consistent with spin–orbit coupling, with no atom moved.", "The crystal has an inversion, which with time reversal keeps every level twofold, so no band's spins are split.", "Coordinates of k are in the reciprocal axes of the conventional cell.", "The remaining notes are on the crystal's structure and ground state.", "The gap in r²SCAN is typically 20 to 30% too narrow, by our tests."], "values": {"r²SCAN_gap_without_the_coupling_eV": 2.23, "r²SCAN_gap_with_the_coupling_eV": 2.24, "valence_top_at": "near k = (1, 0.25, −0.46)", "conduction_bottom_at": "Γ", "valence_spin_splitting_meV": 0, "valence_spin_splitting_coefficient_α_eV_Å": 0, "conduction_spin_splitting_meV": 0, "conduction_spin_splitting_coefficient_α_eV_Å": 0}, "structure": {"cell": {"a": 12.311, "b": 7.182, "c": 7.139, "beta": 125}, "sites": [["Na", "4e", 0.25, 0.25, 0], ["Ti", "2c", 0, 0, 0.5], ["Te", "2a", 0, 0, 0], ["Te", "4f", 0.25, 0.25, 0.5], ["O", "4i", 0.071, 0, 0.8261], ["O", "4i", 0.3222, 0, 0.5667], ["O", "8j", 0.1271, 0.1959, 0.1751], ["O", "8j", 0.129, 0.1904, 0.5701]], "relaxed_in": "r²SCAN", "starting_structure": "a guess, made by putting other elements into another crystal's structure, and relaxing or resizing it with learned potentials"}, "ground_state": {"method": "r²SCAN", "program": "dft", "energy_above_hull_meV_per_atom": 0, "magnetic_order": "none"}, "notes_on_the_results": {"notes": ["Without the coupling, neither edge is a threefold level that lies clear of the other bands, so no split-off energy is given.", "The remaining notes are on the crystal's structure and ground state.", "The crystal's relaxation began in space group C2 with 18 atoms in the primitive cell, and ended within 0.03 Å of the higher symmetry of space group C2/m."]}, "run_times": {"this_property": ["r²SCAN+SOC single point with band energies (18 atoms, 48 k-points, with a search for the band edges over many further k-points): 11 s on 16 vCPUs (AMD EPYC)."]}}